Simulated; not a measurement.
{"formula": "ZnGe2F6", "space_group": "C2/c", "property": "band gap", "method": {"name": "HSE06, without phonons or spin–orbit coupling, but for the values that name the coupling", "program": "dft"}, "notes": ["HSE06's band edges were sought on its k-mesh, at points where the ground state's bands lie at or near their edges, and where its own levels pointed to a narrower gap. So a place that symmetry doesn't fix is usually taken from those bands, and is only rough.", "Coordinates of k are in the reciprocal axes of the conventional cell."], "structure": {"cell": {"a": 9.24, "b": 11.02, "c": 5.406, "beta": 104.39}, "sites": [["Zn", "4e", 0, 0.07, 0.25], ["Ge", "8f", 0.1536, 0.3712, 0.145], ["F", "8f", 0.1011, 0.3731, 0.4565], ["F", "8f", 0.1196, 0.0631, 0.6118], ["F", "8f", 0.139, 0.2014, 0.1584]], "relaxed_in": "r²SCAN", "starting_structure": "a calculated one from the Alexandria database"}, "values": {"band_gap_eV": 5.43, "gap_type": "indirect", "valence_top_at": "near k = (0.71, 0, −0.41)", "conduction_bottom_at": "Γ", "least_direct_gap_eV": 5.54, "least_direct_gap_at": "near k = (0.67, 0.08, −0.44)", "band_gap_with_spin_orbit_eV": 5.42}, "ground_state": {"method": "r²SCAN", "program": "dft", "energy_above_hull_meV_per_atom": 111, "band_gap_eV": 4.53, "magnetic_order": "none"}, "notes_on_the_results": {"notes": ["The gap with spin–orbit coupling is HSE06's, less the 0.01 eV that the coupling takes from the gap in r²SCAN on this structure."], "on_the_method": {"known_error": "In our tests on ten ionic halides to which it gave 4 to 6 eV, HSE06 was 1.1 to 2.6 eV narrower than the measured band gap."}}, "run_times": {"this_property": ["HSE06 single point with band energies (18 atoms, 24 k-points, bands at 9 k-points): 20 s on 16 vCPUs (AMD EPYC).", "r²SCAN+SOC single point with band energies (18 atoms, 45 k-points, with a search for the band edges over many further k-points): 18 s on 16 vCPUs (AMD EPYC).", "Together these used 10 vCPU-minutes.", "Of these, the runs added for a study of the band edges with spin–orbit coupling (methods run: r²SCAN+SOC) used 4.8 vCPU-minutes.", "A calculation may also rest on runs that weren't added for it."]}}